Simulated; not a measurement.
{"formula": "Zn11AlSn", "space_group": "C2/m", "property": "optical response and colour of a metal", "method": {"name": "r²SCAN", "program": "dft", "known_error": "In our tests on 21 metals, its reflectance near 633 nm missed the measured one by 4 percentage points in the median, but by 19 to 28 in copper, TiN and AuAl₂, and in an earlier test by 38 in VN."}, "notes": ["The spectrum is that of independent particles, without local fields or spin–orbit coupling. The free electrons' damping isn't calculated, but taken as 0.1 eV. The transitions between bands are smeared by 0.1 eV, and their lifetimes, which would smooth peaks and dips, are left out.", "A reflectance is a flat surface's at normal incidence, and the colour is that of its mirror reflection in daylight. They and ε are means over polarisations. The film is free-standing and has that mean ε, and the sunlight is AM1.5G. The sphere is far smaller than the wavelength, and a value for a range is a mean over photon energy.", "The lowest plasmon is taken as the first energy at which ε₁ rises through zero with an ε₂ under 2, or under 5 if that zero is sharp. The strongest peak of energy loss can lie far higher. Over 8 eV ε₁ often grazes zero, so the plasmon can be many eV wide, and another zero could have counted. Its energy hasn't been tested against measurement.", "The remaining notes are on the crystal's structure and ground state.", "r²SCAN puts grey tin, the reference for Sn, about 0.1 eV per atom too far below white tin, the metal (against the real difference in Mehl et al., arXiv:2010.07168). So a metal's formation energy can be about 0.1 eV too high for each Sn atom, as our fit to measured intermetallics also finds, with a wide scatter. That changes its energy above the hull only where elemental Sn is a competing phase."], "values": {"unscreened_plasma_energy_of_free_electrons_eV": 6.73, "least_unscreened_plasma_energy_over_polarisations_eV": 6.27, "polarisation_of_plasmon_and_onset": "in the direction in which the crystal conducts best", "lowest_plasmon_eV": 12.88, "interband_onset_eV": null, "reflectance_percent": {"450 nm": 87, "550 nm": 87, "633 nm": 87, "650 nm": 87}, "permittivity_at_633_nm": {"ε1": -46, "ε2": 28}, "interband_ε2": {"0.5 eV": 235, "0.75 eV": 165, "1 eV": 128, "1.25 eV": 89, "1.5 eV": 55, "2 eV": 26, "3 eV": 7.3, "5 eV": 1.6}, "plasmonic_quality_−ε1/ε2_at_633_nm": 1.7, "colour_CIELAB": {"L*": 95, "a*": 0, "b*": 0, "C*": 0}, "sunlight_absorbed_by_an_opaque_piece_percent": 13, "daylight_through_a_10_nm_film_percent": 10, "width_of_hyperbolic_range_eV": 0.0, "absorption_of_a_small_sphere_in_water_um2_per_um3": {"400 to 700 nm": 3.8, "700 to 1350 nm": 1.1}, "mean_interband_ε2_from_800_to_2500_nm": 129}, "structure": {"cell": {"a": 5.209, "b": 12.573, "c": 6.784, "beta": 112.32}, "sites": [["Zn", "2a", 0, 0, 0], ["Zn", "4f", 0.25, 0.25, 0.5], ["Zn", "8j", 0.1082, 0.1139, 0.7237], ["Zn", "8j", 0.1765, 0.3229, 0.8534], ["Al", "2b", 0, 0.5, 0], ["Sn", "2d", 0, 0.5, 0.5]], "relaxed_in": "r²SCAN", "starting_structure": "a calculated one from the Alexandria database"}, "ground_state": {"method": "r²SCAN", "program": "dft", "energy_above_hull_meV_per_atom": 91, "magnetic_order": "none"}, "notes_on_the_results": {"notes": ["The free electrons' plasma energy is 6.73 eV (7.3 at 5° from a, 6.6 along b and 6.3 nearly perpendicular to the ab plane). The plasmon is given for light polarised in the direction in which the crystal conducts best. With the transitions between bands, the lowest plasmon lies at 12.88 eV, where that polarisation's ε₁ rises through zero and ε₂, with the free electrons' part, is 0.60.", "For light polarised in the direction in which the crystal conducts best, the ε₂ of the transitions between bands is already over 1 at 0.3 eV, the lowest energy that is looked at, so no onset is given. A clear window, in which it stays under 1 just above the plasmon, is looked for only where the plasmon lies under 5 eV.", "The absorption of a small sphere of it in water has no strong, clear peak between 0.5 and 5 eV, but rises to 53 μm² per μm³ by 5 eV. The sphere's plasmon needs ε₁ near −3.5 and a small ε₂."]}, "run_times": {"this_property": ["r²SCAN single point with independent-particle optics (13 atoms, 375 k-points, 139 bands, k·p interpolation between the k-points): 65 s on 16 vCPUs (AMD EPYC)."]}}